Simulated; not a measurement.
{"molecule": "GeH2(PMe3)", "what": "The cross section and rate for the ionisation of dihydrido(trimethylphosphine)germanium by electrons, with its polarisability, in the gas", "formula": "C3H11GeP", "ligands": {"PMe3": "trimethylphosphine"}, "about": "Each species is calculated as one molecule in vacuum, in its lowest form found. Molecules are chosen to fill series, and some have never been made.", "series": ["The ions of MH2(PMe3), in the gas", "The ions of GeH2L (L neutral), in the gas"], "method": {"structure": "The lowest form found of the neutral, a singlet, from starts that the learned potential OrbMol-v2 proposed. It was relaxed in ωB97X-D3(BJ), in PySCF.", "cross_section": "The binary-encounter-Bethe (BEB) model of Kim and Rudd (Phys. Rev. A 50, 3954), a formula with no fitted constant, on the binding and kinetic energies of Hartree–Fock orbitals from PySCF 2.15.1. Those are in def2-TZVP. The level with the largest share (96%) of the orbital that ωB97X-D3(BJ)'s ion lacks is moved to ωB97M-V's vertical ionisation energy, as is any that lies above that, and the others keep Hartree–Fock's energies, which are often too deep. The rates depend strongly on those levels, so they're rougher than the peak. It's the total over all the ions that a collision gives, but leaves out excitation followed by autoionisation. Orbitals of like energies are listed together. Atoms beyond Ne have that basis uncontracted, and SBKJC core potentials, after Huo and Kim (Chem. Phys. Lett. 319, 576). Ionisation from those cores is left out.", "on_G₀W₀'s_levels": "The same sum, on ωB97X-D3(BJ)'s orbitals in that basis, with their binding energies from PySCF's G₀W₀ (density-fitted, by analytic continuation), and with no level moved. Each estimates a band of the photoelectron spectrum, without spin–orbit coupling, though beyond about 20 eV a real band often breaks up into satellites. Levels that DFT puts deeper than 40 eV only keep DFT's energies, and are marked so. A level's make-up is Löwdin's, in the free atoms' orbitals.", "dipole_and_polarisability": "ωB97M-V without its VV10 term, in PySCF, with all electrons in x2c-TZVPPall and diffuse functions. The polarisability is the electronic part alone, from the dipole in small static fields."}, "checks_against_measurements": ["On 13 measured peak cross sections of main-group molecules (etchants, CO2 and halides of Si, Ga, Ge and Sn), BEB on Hartree–Fock's levels is off by a mean of 1.54 Å² (20.6%), and it misses the limits that were set beforehand (20% in values, 50% in their differences, and 85% of those with the right sign). Its mean signed error is -9.8%, and its largest is 3.71 Å². Its differences between related molecules are 38% off, and 10 of the 11 that are clearly not zero have the right sign. On those 13, BEB on G₀W₀'s levels is off by 22.7%, and misses the limits too. On 7 more (alcohols, oxides of nitrogen and C2H2), which are too few to judge, the two are off by 12.5% and 20.6%, or 16.1% and 19.5% with a rough value for SiMe4.", "The rates, and the cross sections away from the peak, aren't checked.", "On 240 measured photoelectron bands up to 20 eV, of 50 small closed-shell molecules with no metal (matched in order), G₀W₀ is off by a mean of 0.24 eV (1.6%) and at most 1.0 eV, which passes the limit of 3% that was set beforehand. On 58 measured first bands of closed shells, many with heavy atoms, G₀W₀ is off by a mean of 0.15 eV (1.3%) and at most 0.5 eV, which passes the limit of 3% that was set beforehand. Radicals' aren't checked.", "On 16 measured polarisabilities (of hydrides, halides, three metallocenes and OsO4), ωB97M-V is off by a mean of 0.31 Å³ (3.6%), which passes the limit of 6% that was set beforehand, as do its trends. It had no case like this one, so this counts as unchecked."], "vertical_ionisation_energy_eV": {"ωB97M-V": 7.56, "PBE0-D3(BJ)": 7.47, "r²SCAN-D4": 7.49, "B2GP-PLYP-D3(BJ)": 7.52, "CCSD(T)": 7.62}, "Hartree–Fock_orbitals_[binding_eV,kinetic_eV,electrons]": [[7.6, 11.7, 2, "moved to the ionisation energy"], [10.4, 19.1, 2], [10.7, 13.7, 2], [13.5, 28.9, 4], [15.3, 27.6, 2], [15.8, 26.3, 4], [16.5, 20.6, 2], [16.6, 23.9, 4], [18.0, 15.7, 2], [21.0, 19.2, 2], [26.3, 33.6, 4], [28.9, 24.3, 2], [306.1, 435.9, 6]], "BEB_cross_section_Å²": {"8 eV": 0.193, "10 eV": 1.08, "12 eV": 2.29, "15 eV": 4.22, "20 eV": 7.92, "30 eV": 13.1, "50 eV": 16.7, "70 eV": 17.0, "100 eV": 15.9, "200 eV": 12.0, "500 eV": 6.79, "1000 eV": 4.05}, "its_peak": {"eV": 63, "Å²": 17.0}, "BEB_rate_coefficient_for_Maxwellian_electrons_m³_per_s": {"kT = 2 eV": {"value": 1.3e-15, "with_the_methods'_highest_and_lowest_ionisation_energies": [1.2e-15, 1.3e-15]}, "kT = 3 eV": {"value": 6.9e-15, "with_the_methods'_highest_and_lowest_ionisation_energies": [6.7e-15, 7.1e-15]}, "kT = 5 eV": {"value": 3.3e-14, "with_the_methods'_highest_and_lowest_ionisation_energies": [3.3e-14, 3.4e-14]}, "kT = 10 eV": {"value": 1.4e-13, "with_the_methods'_highest_and_lowest_ionisation_energies": [1.4e-13, 1.4e-13]}}, "on_G₀W₀'s_levels": {"G₀W₀_levels_[binding_eV,kinetic_eV,electrons,make-up]": [[7.6, 12.3, 2, "60% Ge 4p, 23% Ge 4s"], [9.9, 19.4, 2, "34% P 3p, 25% Ge 4p"], [10.2, 14.0, 2, "58% H 1s, 37% Ge 4p"], [12.7, 29.5, 4, "60% C 2p"], [14.4, 28.3, 2, "59% C 2p, 39% H 1s"], [14.9, 26.7, 4, "60% C 2p, 36% H 1s"], [15.3, 21.2, 2, "45% C 2p, 35% H 1s"], [15.6, 24.1, 4, "57% C 2p, 30% H 1s"], [16.3, 15.8, 2, "27% C 2p, 26% Ge 4s"], [18.7, 19.7, 2, "27% C 2p, 22% P 3s"], [23.2, 34.4, 4, "52% C 2s, 35% H 1s"], [25.0, 23.8, 2, "40% C 2s, 25% P 3s"], [280.1, 435.5, 6, "99% C 1s", "DFT's"]], "BEB_cross_section_Å²": {"8 eV": 0.17, "10 eV": 1.04, "12 eV": 2.47, "15 eV": 4.69, "20 eV": 9.12, "30 eV": 14.8, "50 eV": 18.5, "70 eV": 18.7, "100 eV": 17.5, "200 eV": 13.1, "500 eV": 7.35, "1000 eV": 4.37}, "its_peak": {"eV": 61, "Å²": 18.8}, "BEB_rate_coefficient_for_Maxwellian_electrons_m³_per_s": {"kT = 2 eV": 1.3e-15, "kT = 3 eV": 7.5e-15, "kT = 5 eV": 3.7e-14, "kT = 10 eV": 1.6e-13}, "agreement": "Its first level, at 7.60 eV, is within 1% of ωB97M-V's vertical ionisation energy. Its peak is 11% above that on Hartree–Fock's levels, and its rate at kT = 3 eV is 10% above theirs."}, "in_ωB97M-V": {"dipole_moment_D": 5.2, "mean_polarisability_Å³": 16.1}, "atoms_in_ωB97X-D3(BJ)_Å": "Ge 0.000 0.000 0.000; H 0.763 0.234 -1.381; H -1.265 0.864 -0.443; C -2.473 -2.432 -0.181; P -1.061 -1.781 -1.114; C -1.726 -1.471 -2.773; C 0.038 -3.208 -1.333; H -2.131 -2.740 0.818; H -2.937 -3.289 -0.692; H -3.218 -1.632 -0.058; H -2.463 -0.657 -2.711; H -2.199 -2.370 -3.198; H -0.906 -1.138 -3.425; H -0.480 -4.048 -1.820; H 0.898 -2.903 -1.946; H 0.412 -3.526 -0.349", "run_times": ["ωB97X-D3(BJ) relaxations of a neutral species, with its vibrations, and its single points in four functionals and with spin–orbit coupling, and its ions at that structure, its Hartree–Fock orbitals and its dipole in small fields, in PySCF (16 atoms): 484 s on 8 vCPUs (AMD EPYC).", "ωB97X-D3(BJ) single points of a neutral and its cation, with the neutral's Hartree–Fock orbitals and G0W0 levels, in PySCF (16 atoms): 126 s on 4 vCPUs (Intel Xeon)."]}